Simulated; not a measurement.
{"formula": "NiPdPt2O6", "space_group": "Cmmm", "property": "phonon spectrum", "method": {"name": "harmonic phonons by finite displacements in r²SCAN+U", "program": "Our DFT code for the forces and phonopy 4.13 for the interpolation, with our own scripts for the force constants and sums", "known_error": "In our tests of r²SCAN, 11 of 136 crystals with a measured structure had an imaginary mode, and in 7 crystals whose lowest mode was at 20i to 73i cm⁻¹, VASP's lay within 9 cm⁻¹ of it."}, "notes": ["The force constants are from frozen waves at 8 distinct wavevectors, on a superlattice that is at least 12 Å across.", "The LO–TO splitting is from Born charges and ε∞ found by perturbation theory in our DFT code with PBEsol+U, on the crystal as relaxed in PBEsol+U, with a U of 6.2 eV on Ni, so the longitudinal modes and the highest frequency are less sure than the rest.", "The optical frequencies at Γ are without the shift of the longitudinal modes.", "The zone's boundary is listed only where a wave doubles the cell.", "The dispersion's lines are in the reciprocal axes of the conventional cell, and run from Γ up to the wave that doubles the primitive cell. A point with * is interpolated, which is least sure for the lowest branches, and can make a real mode imaginary. At ζ = 0 the longitudinal modes have their shift for that direction.", "A negative frequency is an imaginary one.", "Wavevectors q are in the reciprocal axes of the conventional cell. After ≡ comes the shortest equivalent one.", "The values leave out spin–orbit coupling.", "The remaining notes are on the crystal's structure and ground state.", "In our tests on oxides of divalent Mn or Ni, the gap in r²SCAN with a U was mostly too narrow, by up to 1.8 eV.", "r²SCAN+U can choose the wrong magnetic order, or give one to a crystal that really has none."], "caution": "Some of these results are doubtful; see the notes after them.", "structure": {"cell": {"a": 7.124, "b": 9.904, "c": 3.144}, "sites": [["Ni", "2a", 0, 0, 0], ["Pd", "2b", 0.5, 0, 0], ["Pt", "4f", 0.25, 0.25, 0.5], ["O", "4j", 0, 0.1471, 0.5], ["O", "8p", 0.2101, 0.3723, 0]], "relaxed_in": "r²SCAN+U (U = 2.4 eV on Ni)", "starting_structure": "a calculated one, made by putting other elements into a structure from the Materials Project or the Crystallography Open Database and relaxing it with the learned potential PET-OMat"}, "values": {"has_imaginary_modes": true, "most_imaginary_frequency_cm-1": -72, "most_imaginary_at": "q = (1, 0, 0) ≡ (0, 1, 0)", "highest_frequency_cm-1": 766, "optical_frequencies_at_gamma_cm-1": [128, 132, 149, 151, 170, 184, 205, 240, 244, 278, 324, 375, 426, 436, 483, 521, 529, 566, 578, 605, 611, 617, 629, 698, 713, 734, 743], "highest_longitudinal_frequency_at_gamma_cm-1": 745, "frequencies_at_zone_boundary_cm-1": {"q = (1, 0, 0) ≡ (0, 1, 0)": [-72, 43, 115, 135, 138, 143, 158, 159, 164, 196, 203, 228, 345, 357, 403, 406, 448, 454, 465, 565, 570, 579, 580, 597, 609, 626, 711, 713, 735, 750], "q = (1/2, 1/2, 0)": [63, 84, 87, 91, 114, 152, 162, 170, 182, 184, 190, 264, 316, 369, 372, 395, 446, 458, 484, 543, 564, 581, 601, 611, 624, 633, 705, 714, 738, 743], "q = (1, 0, 1/2)": [123, 137, 161, 161, 163, 190, 203, 216, 217, 249, 260, 276, 283, 318, 408, 411, 467, 502, 526, 531, 556, 579, 583, 597, 613, 625, 642, 682, 732, 758], "q = (1/2, 1/2, 1/2)": [137, 141, 160, 162, 166, 172, 182, 208, 214, 233, 267, 277, 298, 363, 423, 427, 441, 473, 476, 521, 531, 576, 589, 606, 621, 634, 659, 672, 748, 750], "q = (0, 0, 1/2)": [139, 145, 153, 155, 165, 187, 188, 210, 213, 233, 264, 270, 284, 386, 425, 441, 450, 454, 488, 521, 526, 529, 592, 599, 625, 632, 663, 686, 725, 766]}, "dispersion_cm-1": {"(ζ, 0, 0)": {"ζ = 0": [0, 0, 0, 128, 132, 149, 155, 170, 185, 205, 241, 244, 278, 324, 375, 426, 436, 483, 524, 529, 566, 578, 605, 617, 629, 635, 698, 713, 734, 745], "ζ = 1/2*": [32, 68, 88, 122, 129, 137, 146, 167, 185, 189, 214, 257, 291, 369, 395, 411, 419, 470, 476, 545, 561, 582, 607, 608, 620, 638, 704, 715, 734, 746], "ζ = 1": [-72, 43, 115, 135, 138, 143, 158, 159, 164, 196, 203, 228, 345, 357, 403, 406, 448, 454, 465, 565, 570, 579, 580, 597, 609, 626, 711, 713, 735, 750]}, "(0, ζ, 0)": {"ζ = 0": [0, 0, 0, 128, 147, 149, 151, 170, 184, 211, 240, 244, 281, 324, 375, 426, 437, 483, 521, 539, 566, 578, 605, 611, 617, 629, 698, 723, 734, 743], "ζ = 1/2*": [-4, 23, 99, 108, 122, 145, 161, 162, 170, 199, 214, 264, 330, 339, 358, 417, 453, 466, 497, 558, 567, 575, 592, 610, 618, 619, 705, 715, 739, 744], "ζ = 1": [-72, 43, 115, 135, 138, 143, 158, 159, 164, 196, 203, 228, 345, 357, 403, 406, 448, 454, 465, 565, 570, 579, 580, 597, 609, 626, 711, 713, 735, 750]}, "(0, 0, ζ)": {"ζ = 0": [0, 0, 0, 128, 132, 151, 156, 172, 184, 205, 240, 244, 278, 324, 375, 430, 436, 483, 521, 529, 566, 578, 605, 611, 617, 670, 698, 713, 734, 743], "ζ = 1/12*": [-10, 21, 55, 132, 138, 151, 161, 174, 184, 203, 238, 255, 276, 326, 378, 434, 435, 484, 516, 526, 569, 579, 605, 610, 618, 668, 700, 708, 736, 737], "ζ = 1/4*": [64, 71, 137, 144, 161, 181, 186, 193, 198, 207, 221, 258, 320, 323, 400, 430, 454, 487, 494, 507, 565, 567, 601, 607, 626, 650, 681, 708, 712, 749], "ζ = 1/2": [139, 145, 153, 155, 165, 187, 188, 210, 213, 233, 264, 270, 284, 386, 425, 441, 450, 454, 488, 521, 526, 529, 592, 599, 625, 632, 663, 686, 725, 766]}}, "density_of_states": {"bin_width_cm-1": 40, "percent_of_modes": [1, 2, 3, 11, 12, 6, 5, 2, 2, 4, 5, 7, 3, 4, 7, 10, 3, 5, 6, 0], "percent_imaginary": 0.2}, "mean_frequency_cm-1": null, "zero_point_energy_meV_per_atom": null, "vibrational_entropy_J_per_K_mol_atoms": null, "isochoric_heat_capacity_J_per_K_mol_atoms": null}, "ground_state": {"method": "r²SCAN+U", "program": "our DFT code", "energy_above_hull_meV_per_atom": 0, "magnetic_order": "antiferromagnetic"}, "notes_on_the_results": {"notes": ["There are imaginary modes at 1 of the 8 wavevectors that were calculated. The lowest calculated mode is 72i cm⁻¹ at the zone-boundary point q = (1, 0, 0) ≡ (0, 1, 0). It has 72% of its kinetic energy on Pt and 28% on O. O moves furthest. So the crystal would distort at 0 K, unless zero-point motion prevents it. Heat can make such a structure stable, which harmonic phonons can't show.", "The sums over the modes don't count as values, since they need every mode to be real. With every imaginary mode, which is 0.2% of all, taken as a real one of the same size, the sums over the zone give a mean frequency of 397 cm⁻¹, a zero-point energy of 73.8 meV per atom, and at 298 K an entropy of 17.6 and a heat capacity of 18.0 J/(K·mol of atoms).", "The forces are those of its calculated antiferromagnetic order at 0 K."]}, "run_times": {"this_property": ["Our DFT code, r²SCAN+U single point, 66 runs (spin-polarised): from 18 s (20 atoms, 128 k-points) to 2.4 min (40 atoms, 64 k-points) on 16 vCPUs (AMD EPYC), summing to 1.8 h.", "Our DFT code, PBEsol+U single point, 2 runs (20 atoms, spin-polarised): 16 s (48 k-points) and 37 s (192 k-points) on 4 vCPUs (AMD EPYC).", "Our DFT code, PBEsol+U single point (20 atoms, 6×6×6 k-mesh, spin-polarised): 15 s on 16 vCPUs (AMD EPYC).", "Our DFT code, PBEsol+U relaxation (20 atoms, 75 k-points, spin-polarised, 5 steps): 12 s on 16 vCPUs (AMD EPYC).", "Our DFT code, PBEsol+U single point with band energies, 2 runs (20 atoms, 192 k-points, spin-polarised): 17 s (bands at 18 k-points) and 21 s (bands at 102 k-points) on 16 vCPUs (AMD EPYC).", "Our DFT code, PBEsol+U DFPT permittivity and Born charges with their ground state (20 atoms, 5×5×5 k-mesh, further k-points of its own for the field's response, spin-polarised): 4.0 min on 16 vCPUs (AMD EPYC).", "phonopy, phonon spectrum and thermal properties from given force constants (10 atoms): 3 s on 4 vCPUs (AMD EPYC).", "phonopy, phonon density of states from given force constants (10 atoms): 2 s on 4 vCPUs (AMD EPYC).", "phonopy, phonon dispersion from given force constants (10 atoms): 2 s on 4 vCPUs (AMD EPYC).", "Together these used 29 vCPU-hours."]}}